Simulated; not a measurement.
{"material": "amorphous Zr₁O₁.₇₁N₀.₁₉ on 3C-SiC", "family": "amorphous insulators on silicon, germanium and other cubic channels", "design": {"channel": "3C-SiC", "host": "Zr", "guest": null, "share": 0.2, "nitrogen": 0.1}, "what": "one periodic stack of amorphous Zr₁O₁.₇₁N₀.₁₉ and 3C-SiC(001), with two interfaces", "formula": "Zr28C60N8O64Si70", "method": "A stack is periodic, with two abrupt interfaces on 3C-SiC(001), and has no native oxide, interlayer, hydrogen or fixed charge. Both of the channel's faces end in Si. The insulator has just enough extra anions to take the electrons of the faces' cut bonds. The insulator was melted and quenched between the faces by the learned potential PET-MAD, with every mass set to 25 u, under restraints that keep the channel whole, its back bonds free of anions, the anions apart and the film unpolarised. Then r²SCAN relaxed it for up to about eight steps at one k-point, with the channel's inner planes held, and lined up the two sides by the potentials at their atoms. The insulator's edges are medians over 6 cells of the glass alone, which PET-MAD quenched and r²SCAN relaxed. They are from PBE0 with 1/ε∞ of exact exchange, in one snapshot of PET-MAD's zero-point and 300 K vibrations. The channel's edges are HSE06's at r²SCAN's lattice, with the valence edge raised as spin–orbit coupling raises r²SCAN's. The code is our DFT code, but for the channel's lattice and spin–orbit shift and the glass's ε∞, which are VASP's.", "check_against_measurements": {"summary": "This method failed its check, against internal photoemission from one group on 12 channels and photoemission from seven groups on silicon. Between channels, a change in the insulator's conduction edge over the channel's valence edge was 0.68 eV off (root mean square), where 0.5 was allowed and predicting no change gives 0.70. A change of insulator was 0.69 eV off for electrons, against 0.64, and 0.87 for holes, against 0.92. Without silica, both were about twice as far off as predicting no change. Against internal photoemission, the conduction edges of insulators other than silica lay 0.5 eV too low on silicon, on average, and 0.5 eV too high on germanium. Barriers for holes were 0.7 eV too high on average, and Al₂O₃'s and HfO₂'s on silicon 0.9 to 2.3 eV too high. Nine of the alloy channels weren't compared, SiGe among them. The channel's gap, which the barrier for electrons subtracts, is unchecked, as are the density, the permittivity and the bonds.", "properties": {}}, "caveats": ["The potential feels no long-range field, and it sets where the ions near the interface end up, and so the interface's dipole. Melting eight pairs again in r²SCAN moved their mean barriers by up to 0.7 eV, and the standard errors leave that out.", "A stack has a gap if r²SCAN gives it over 0.3 eV at its one k-point. The others are averaged in, and the mean is unsound if they are the majority.", "By our own rule, a cell is partly crystallised if its cations' strongest Bragg peak is over half a perfect crystal's. Glassy ones have 0.15 to 0.4 of it, and some lie between.", "The hybrid's gaps of these glasses can miss those of real films by about 2 eV either way. Silica's is 9.9 eV against a measured 8.9 (Afanas'ev and Stesmans, 2000)."], "this_stack": {"electron_barrier_ev": 1.115, "hole_barrier_ev": 1.402, "r2scan_gap_at_one_k_point_ev": 2.45}, "mean_of_all_stacks": {"electron_barrier_ev": 1.655, "hole_barrier_ev": 0.86, "percent_with_a_gap": 100.0}, "partly_crystallised": false, "strongest_bragg_peak_of_the_cations": 0.318, "mean_atom_of_the_channel_faces": {"bonds_to_insulator_anions": 2.1, "bonds_to_insulator_cations": 0.0, "bonds_along_the_face": 0.0, "share_with_under_four_bonds": 0.0}, "largest_force_left_ev_angstrom": 0.034, "quench_ps": 13.8, "structure_from_learned_potential": {"lattice_angstrom": [[8.708, 4.354, 0.0], [-4.354, 8.708, 0.0], [0.0, 0.0, 28.571]], "sites_fractional": [["Si", 0.9872, 0.9984, 0.4528], ["Si", 0.3036, 0.0936, 0.4659], ["Si", 0.2266, 0.4172, 0.4593], ["Si", 0.5133, 0.504, 0.4529], ["Si", 0.4025, 0.7985, 0.4546], ["Si", 0.6912, 0.8973, 0.4536], ["Si", 0.5916, 0.2022, 0.448], ["Si", 0.8771, 0.2819, 0.459], ["Si", 0.8004, 0.5949, 0.4537], ["Si", 0.0948, 0.7102, 0.4702], ["C", 0.2496, 0.2496, 0.4248], ["C", 0.3479, 0.9532, 0.421], ["C", 0.4546, 0.6517, 0.4172], ["C", 0.5508, 0.3545, 0.4144], ["C", 0.6456, 0.0469, 0.4161], ["C", 0.7507, 0.7488, 0.4182], ["C", 0.853, 0.441, 0.4202], ["C", 0.9426, 0.1487, 0.4177], ["C", 0.0455, 0.8455, 0.4219], ["C", 0.1533, 0.5578, 0.4228], ["Si", 0.1005, 0.2016, 0.3827], ["Si", 0.1977, 0.8996, 0.3826], ["Si", 0.2986, 0.602, 0.3817], ["Si", 0.3956, 0.2996, 0.3809], ["Si", 0.494, 0.9987, 0.38], ["Si", 0.6008, 0.7007, 0.3795], ["Si", 0.7034, 0.3997, 0.3792], ["Si", 0.797, 0.0985, 0.3788], ["Si", 0.9016, 0.7978, 0.3809], ["Si", 0.0061, 0.4997, 0.3834], ["C", 0.15, 0.05, 0.3429], ["C", 0.45, 0.15, 0.3429], ["C", 0.35, 0.45, 0.3429], ["C", 0.65, 0.55, 0.3429], ["C", 0.55, 0.85, 0.3429], ["C", 0.85, 0.95, 0.3429], ["C", 0.75, 0.25, 0.3429], ["C", 0.05, 0.35, 0.3429], ["C", 0.95, 0.65, 0.3429], ["C", 0.25, 0.75, 0.3429], ["Si", 0.0, 0.0, 0.3048], ["Si", 0.3, 0.1, 0.3048], ["Si", 0.2, 0.4, 0.3048], ["Si", 0.5, 0.5, 0.3048], ["Si", 0.4, 0.8, 0.3048], ["Si", 0.7, 0.9, 0.3048], ["Si", 0.6, 0.2, 0.3048], ["Si", 0.9, 0.3, 0.3048], ["Si", 0.8, 0.6, 0.3048], ["Si", 0.1, 0.7, 0.3048], ["C", 0.25, 0.25, 0.2667], ["C", 0.35, 0.95, 0.2667], ["C", 0.45, 0.65, 0.2667], ["C", 0.55, 0.35, 0.2667], ["C", 0.65, 0.05, 0.2667], ["C", 0.75, 0.75, 0.2667], ["C", 0.85, 0.45, 0.2667], ["C", 0.95, 0.15, 0.2667], ["C", 0.05, 0.85, 0.2667], ["C", 0.15, 0.55, 0.2667], ["Si", 0.1, 0.2, 0.2286], ["Si", 0.2, 0.9, 0.2286], ["Si", 0.3, 0.6, 0.2286], ["Si", 0.4, 0.3, 0.2286], ["Si", 0.5, 1.0, 0.2286], ["Si", 0.6, 0.7, 0.2286], ["Si", 0.7, 0.4, 0.2286], ["Si", 0.8, 0.1, 0.2286], ["Si", 0.9, 0.8, 0.2286], ["Si", 1.0, 0.5, 0.2286], ["C", 0.15, 0.05, 0.1905], ["C", 0.45, 0.15, 0.1905], ["C", 0.35, 0.45, 0.1905], ["C", 0.65, 0.55, 0.1905], ["C", 0.55, 0.85, 0.1905], ["C", 0.85, 0.95, 0.1905], ["C", 0.75, 0.25, 0.1905], ["C", 0.05, 0.35, 0.1905], ["C", 0.95, 0.65, 0.1905], ["C", 0.25, 0.75, 0.1905], ["Si", 0.0, 0.0, 0.1524], ["Si", 0.3, 0.1, 0.1524], ["Si", 0.2, 0.4, 0.1524], ["Si", 0.5, 0.5, 0.1524], ["Si", 0.4, 0.8, 0.1524], ["Si", 0.7, 0.9, 0.1524], ["Si", 0.6, 0.2, 0.1524], ["Si", 0.9, 0.3, 0.1524], ["Si", 0.8, 0.6, 0.1524], ["Si", 0.1, 0.7, 0.1524], ["C", 0.25, 0.25, 0.1143], ["C", 0.35, 0.95, 0.1143], ["C", 0.45, 0.65, 0.1143], ["C", 0.55, 0.35, 0.1143], ["C", 0.65, 0.05, 0.1143], ["C", 0.75, 0.75, 0.1143], ["C", 0.85, 0.45, 0.1143], ["C", 0.95, 0.15, 0.1143], ["C", 0.05, 0.85, 0.1143], ["C", 0.15, 0.55, 0.1143], ["Si", 0.101, 0.2024, 0.0757], ["Si", 0.1974, 0.9014, 0.0757], ["Si", 0.2947, 0.6002, 0.0748], ["Si", 0.3999, 0.301, 0.0757], ["Si", 0.5049, 0.0029, 0.0745], ["Si", 0.6009, 0.7029, 0.0766], ["Si", 0.6988, 0.4007, 0.0771], ["Si", 0.7956, 0.1027, 0.0753], ["Si", 0.899, 0.8029, 0.0768], ["Si", 0.0044, 0.4997, 0.0753], ["C", 0.1496, 0.053, 0.0382], ["C", 0.4556, 0.1529, 0.0356], ["C", 0.3459, 0.4505, 0.0371], ["C", 0.6481, 0.5525, 0.04], ["C", 0.5557, 0.8522, 0.0345], ["C", 0.8474, 0.9538, 0.0376], ["C", 0.7463, 0.2555, 0.0372], ["C", 0.0555, 0.3515, 0.0345], ["C", 0.9503, 0.6517, 0.0397], ["C", 0.2439, 0.7506, 0.0349], ["Si", 0.9939, 0.0223, 0.9989], ["Si", 0.3044, 0.0897, 0.0013], ["Si", 0.2152, 0.3768, 0.9936], ["Si", 0.4936, 0.5171, 0.0027], ["Si", 0.3989, 0.8027, 0.0001], ["Si", 0.7174, 0.8787, 0.9965], ["Si", 0.5934, 0.2354, 0.996], ["Si", 0.8989, 0.3017, 0.9998], ["Si", 0.8043, 0.5841, 0.0047], ["Si", 0.0783, 0.7302, 0.9976], ["O", 0.3606, 0.8693, 0.7069], ["O", 0.4484, 0.6585, 0.9731], ["O", 0.5822, 0.7659, 0.8682], ["O", 0.8662, 0.2024, 0.6626], ["O", 0.0935, 0.8442, 0.6214], ["O", 0.3081, 0.5902, 0.853], ["O", 0.2164, 0.4632, 0.9454], ["N", 0.024, 0.1015, 0.583], ["O", 0.7616, 0.1093, 0.7459], ["Zr", 0.9448, 0.4061, 0.6655], ["O", 0.9399, 0.2421, 0.5104], ["O", 0.094, 0.1064, 0.7971], ["O", 0.0063, 0.4435, 0.7383], ["O", 0.8485, 0.9039, 0.6009], ["Zr", 0.6542, 0.2137, 0.7997], ["Zr", 0.6609, 0.2013, 0.6824], ["Zr", 0.4806, 0.1297, 0.5654], ["O", 0.8452, 0.4466, 0.9738], ["O", 0.9115, 0.974, 0.8734], ["N", 0.4137, 0.554, 0.7561], ["O", 0.5271, 0.0442, 0.7695], ["O", 0.6642, 0.9889, 0.6697], ["O", 0.4402, 0.2286, 0.8228], ["O", 0.6158, 0.3307, 0.7369], ["N", 0.9425, 0.4484, 0.5923], ["O", 0.3165, 0.9891, 0.6086], ["O", 0.7228, 0.2411, 0.4792], ["N", 0.2291, 0.3443, 0.7837], ["Zr", 0.5907, 0.5395, 0.7121], ["O", 0.1353, 0.4127, 0.5056], ["O", 0.638, 0.73, 0.6872], ["O", 0.6417, 0.0651, 0.8545], ["O", 0.4513, 0.73, 0.6131], ["O", 0.061, 0.7838, 0.5296], ["Zr", 0.9469, 0.682, 0.7345], ["O", 0.2666, 0.751, 0.4844], ["O", 0.847, 0.6418, 0.8723], ["O", 0.7658, 0.587, 0.7553], ["O", 0.7105, 0.4211, 0.6563], ["Zr", 0.3573, 0.4826, 0.5997], ["O", 0.6111, 0.4527, 0.827], ["Zr", 0.2519, 0.4397, 0.7186], ["O", 0.045, 0.4292, 0.8533], ["O", 0.0849, 0.7769, 0.8705], ["O", 0.4977, 0.185, 0.6365], ["O", 0.8356, 0.2418, 0.836], ["Zr", 0.0192, 0.3133, 0.7999], ["O", 0.9423, 0.6188, 0.6653], ["N", 0.9348, 0.1619, 0.9645], ["O", 0.5398, 0.3835, 0.9731], ["Zr", 0.7166, 0.4482, 0.5851], ["O", 0.1441, 0.3473, 0.6607], ["O", 0.7589, 0.6595, 0.5874], ["O", 0.0354, 0.6414, 0.9498], ["O", 0.1052, 0.7538, 0.7753], ["Zr", 0.1573, 0.957, 0.557], ["O", 0.6576, 0.5457, 0.4818], ["Zr", 0.1366, 0.5698, 0.8912], ["O", 0.635, 0.1687, 0.9465], ["O", 0.7457, 0.9389, 0.9429], ["Zr", 0.0779, 0.3081, 0.5622], ["O", 0.8355, 0.9589, 0.4845], ["O", 0.3258, 0.0329, 0.5217], ["O", 0.763, 0.7204, 0.9733], ["O", 0.2599, 0.2248, 0.9714], ["Zr", 0.317, 0.7516, 0.7597], ["Zr", 0.6892, 0.9044, 0.7361], ["O", 0.3782, 0.4592, 0.4825], ["Zr", 0.3085, 0.1398, 0.7762], ["N", 0.0358, 0.8796, 0.9693], ["Zr", 0.7932, 0.1241, 0.905], ["Zr", 0.8082, 0.0709, 0.5536], ["Zr", 0.0324, 0.9066, 0.8193], ["Zr", 0.7001, 0.6454, 0.8269], ["O", 0.6956, 0.2376, 0.5717], ["O", 0.8952, 0.8649, 0.7037], ["O", 0.8437, 0.8247, 0.7895], ["Zr", 0.4015, 0.4437, 0.8188], ["O", 0.5504, 0.8455, 0.4804], ["O", 0.1202, 0.0423, 0.4844], ["O", 0.5554, 0.7876, 0.7805], ["O", 0.3548, 0.9475, 0.9718], ["O", 0.5288, 0.4781, 0.5647], ["Zr", 0.9614, 0.0066, 0.6554], ["Zr", 0.6446, 0.8261, 0.6167], ["O", 0.9363, 0.6323, 0.4836], ["O", 0.4183, 0.4742, 0.6671], ["Zr", 0.5067, 0.9221, 0.8349], ["O", 0.2052, 0.649, 0.7025], ["N", 0.6162, 0.9768, 0.5644], ["Zr", 0.2791, 0.1691, 0.6489], ["O", 0.3031, 0.9253, 0.8099], ["O", 0.466, 0.1729, 0.4835], ["Zr", 0.9788, 0.6756, 0.5928], ["O", 0.194, 0.6111, 0.6009], ["Zr", 0.284, 0.7837, 0.6476], ["O", 0.1362, 0.0561, 0.684], ["O", 0.3464, 0.2284, 0.7135], ["N", 0.288, 0.2846, 0.5834], ["Zr", 0.9049, 0.7995, 0.9158]]}, "structure_after_r2scan": {"lattice_angstrom": [[8.708, 4.354, 0.0], [-4.354, 8.708, 0.0], [0.0, 0.0, 28.571]], "sites_fractional": [["Si", 0.988, 0.9973, 0.4533], ["Si", 0.3084, 0.0916, 0.4664], ["Si", 0.2283, 0.4161, 0.4612], ["Si", 0.5142, 0.5037, 0.453], ["Si", 0.4039, 0.7982, 0.4546], ["Si", 0.691, 0.8961, 0.453], ["Si", 0.594, 0.2025, 0.4489], ["Si", 0.8783, 0.2816, 0.459], ["Si", 0.7995, 0.5941, 0.4538], ["Si", 0.0953, 0.7071, 0.4703], ["C", 0.2503, 0.2487, 0.426], ["C", 0.349, 0.9527, 0.4211], ["C", 0.4549, 0.6512, 0.4173], ["C", 0.5511, 0.3535, 0.4149], ["C", 0.6468, 0.0473, 0.4164], ["C", 0.7508, 0.748, 0.4181], ["C", 0.8524, 0.4405, 0.4202], ["C", 0.9434, 0.1477, 0.4181], ["C", 0.0459, 0.8447, 0.4222], ["C", 0.1534, 0.5553, 0.4239], ["Si", 0.101, 0.2012, 0.3832], ["Si", 0.1979, 0.8995, 0.3829], ["Si", 0.2987, 0.6013, 0.3821], ["Si", 0.3963, 0.2996, 0.3813], ["Si", 0.4951, 0.999, 0.3802], ["Si", 0.6009, 0.7005, 0.3795], ["Si", 0.7032, 0.3991, 0.3794], ["Si", 0.7978, 0.0988, 0.379], ["Si", 0.9018, 0.7977, 0.3811], ["Si", 0.0055, 0.4991, 0.3837], ["C", 0.15, 0.05, 0.3429], ["C", 0.45, 0.15, 0.3429], ["C", 0.35, 0.45, 0.3429], ["C", 0.65, 0.55, 0.3429], ["C", 0.55, 0.85, 0.3429], ["C", 0.85, 0.95, 0.3429], ["C", 0.75, 0.25, 0.3429], ["C", 0.05, 0.35, 0.3429], ["C", 0.95, 0.65, 0.3429], ["C", 0.25, 0.75, 0.3429], ["Si", 0.0, 0.0, 0.3048], ["Si", 0.3, 0.1, 0.3048], ["Si", 0.2, 0.4, 0.3048], ["Si", 0.5, 0.5, 0.3048], ["Si", 0.4, 0.8, 0.3048], ["Si", 0.7, 0.9, 0.3048], ["Si", 0.6, 0.2, 0.3048], ["Si", 0.9, 0.3, 0.3048], ["Si", 0.8, 0.6, 0.3048], ["Si", 0.1, 0.7, 0.3048], ["C", 0.25, 0.25, 0.2667], ["C", 0.35, 0.95, 0.2667], ["C", 0.45, 0.65, 0.2667], ["C", 0.55, 0.35, 0.2667], ["C", 0.65, 0.05, 0.2667], ["C", 0.75, 0.75, 0.2667], ["C", 0.85, 0.45, 0.2667], ["C", 0.95, 0.15, 0.2667], ["C", 0.05, 0.85, 0.2667], ["C", 0.15, 0.55, 0.2667], ["Si", 0.1, 0.2, 0.2286], ["Si", 0.2, 0.9, 0.2286], ["Si", 0.3, 0.6, 0.2286], ["Si", 0.4, 0.3, 0.2286], ["Si", 0.5, 1.0, 0.2286], ["Si", 0.6, 0.7, 0.2286], ["Si", 0.7, 0.4, 0.2286], ["Si", 0.8, 0.1, 0.2286], ["Si", 0.9, 0.8, 0.2286], ["Si", 1.0, 0.5, 0.2286], ["C", 0.15, 0.05, 0.1905], ["C", 0.45, 0.15, 0.1905], ["C", 0.35, 0.45, 0.1905], ["C", 0.65, 0.55, 0.1905], ["C", 0.55, 0.85, 0.1905], ["C", 0.85, 0.95, 0.1905], ["C", 0.75, 0.25, 0.1905], ["C", 0.05, 0.35, 0.1905], ["C", 0.95, 0.65, 0.1905], ["C", 0.25, 0.75, 0.1905], ["Si", 0.0, 0.0, 0.1524], ["Si", 0.3, 0.1, 0.1524], ["Si", 0.2, 0.4, 0.1524], ["Si", 0.5, 0.5, 0.1524], ["Si", 0.4, 0.8, 0.1524], ["Si", 0.7, 0.9, 0.1524], ["Si", 0.6, 0.2, 0.1524], ["Si", 0.9, 0.3, 0.1524], ["Si", 0.8, 0.6, 0.1524], ["Si", 0.1, 0.7, 0.1524], ["C", 0.25, 0.25, 0.1143], ["C", 0.35, 0.95, 0.1143], ["C", 0.45, 0.65, 0.1143], ["C", 0.55, 0.35, 0.1143], ["C", 0.65, 0.05, 0.1143], ["C", 0.75, 0.75, 0.1143], ["C", 0.85, 0.45, 0.1143], ["C", 0.95, 0.15, 0.1143], ["C", 0.05, 0.85, 0.1143], ["C", 0.15, 0.55, 0.1143], ["Si", 0.1014, 0.2017, 0.0757], ["Si", 0.1973, 0.9005, 0.0757], ["Si", 0.2952, 0.5992, 0.075], ["Si", 0.4004, 0.3003, 0.0756], ["Si", 0.5051, 0.0024, 0.0746], ["Si", 0.6013, 0.7019, 0.0765], ["Si", 0.6988, 0.3997, 0.0771], ["Si", 0.7958, 0.1016, 0.0755], ["Si", 0.8992, 0.8019, 0.077], ["Si", 0.0044, 0.499, 0.0755], ["C", 0.1499, 0.0515, 0.0385], ["C", 0.4563, 0.1517, 0.0358], ["C", 0.346, 0.4498, 0.0375], ["C", 0.648, 0.5509, 0.0403], ["C", 0.5561, 0.8514, 0.0349], ["C", 0.8474, 0.9524, 0.0382], ["C", 0.7466, 0.2538, 0.0377], ["C", 0.0559, 0.3507, 0.035], ["C", 0.9501, 0.6504, 0.0404], ["C", 0.2439, 0.7493, 0.0354], ["Si", 0.9943, 0.0193, 0.9996], ["Si", 0.3046, 0.089, 0.0019], ["Si", 0.2149, 0.3763, 0.9944], ["Si", 0.4938, 0.5148, 0.0031], ["Si", 0.3991, 0.8011, 0.001], ["Si", 0.7178, 0.877, 0.9973], ["Si", 0.595, 0.2331, 0.9962], ["Si", 0.8997, 0.2996, 0.0005], ["Si", 0.8044, 0.5823, 0.0055], ["Si", 0.0788, 0.7269, 0.9983], ["O", 0.369, 0.8527, 0.7077], ["O", 0.4488, 0.6573, 0.9742], ["O", 0.6253, 0.7585, 0.8709], ["O", 0.8755, 0.1855, 0.6655], ["O", 0.0979, 0.8295, 0.622], ["O", 0.3097, 0.5784, 0.855], ["O", 0.2162, 0.4635, 0.9466], ["N", 0.0232, 0.0843, 0.5831], ["O", 0.7677, 0.0892, 0.7474], ["Zr", 0.9534, 0.3888, 0.6676], ["O", 0.9452, 0.2481, 0.5097], ["O", 0.1096, 0.0923, 0.8006], ["O", 0.0199, 0.4302, 0.7407], ["O", 0.8526, 0.8796, 0.6023], ["Zr", 0.663, 0.1983, 0.8006], ["Zr", 0.6697, 0.1821, 0.6835], ["Zr", 0.4854, 0.119, 0.567], ["O", 0.8451, 0.4446, 0.9751], ["O", 0.9167, 0.9653, 0.8746], ["N", 0.4227, 0.5395, 0.7579], ["O", 0.5351, 0.0271, 0.7732], ["O", 0.6785, 0.9699, 0.671], ["O", 0.455, 0.2216, 0.8247], ["O", 0.6249, 0.3132, 0.738], ["N", 0.9504, 0.4301, 0.5949], ["O", 0.3207, 0.9723, 0.6089], ["O", 0.7244, 0.2435, 0.4802], ["N", 0.2414, 0.3314, 0.7867], ["Zr", 0.5992, 0.5207, 0.7139], ["O", 0.1467, 0.4123, 0.5099], ["O", 0.6436, 0.712, 0.6888], ["O", 0.6486, 0.0537, 0.8565], ["O", 0.4555, 0.7097, 0.6152], ["O", 0.0664, 0.7698, 0.531], ["Zr", 0.9646, 0.664, 0.7354], ["O", 0.2679, 0.7531, 0.4846], ["O", 0.8809, 0.6219, 0.872], ["O", 0.7799, 0.5716, 0.7554], ["O", 0.7181, 0.4026, 0.6573], ["Zr", 0.3628, 0.4671, 0.6017], ["O", 0.622, 0.448, 0.8287], ["Zr", 0.2602, 0.4228, 0.7213], ["O", 0.0584, 0.4, 0.8581], ["O", 0.0977, 0.7752, 0.8744], ["O", 0.5035, 0.1632, 0.6392], ["O", 0.8423, 0.2299, 0.8367], ["Zr", 0.033, 0.2964, 0.8026], ["O", 0.9521, 0.6023, 0.6664], ["N", 0.9365, 0.1591, 0.966], ["O", 0.5392, 0.3808, 0.9736], ["Zr", 0.7249, 0.4275, 0.5858], ["O", 0.1509, 0.3282, 0.6646], ["O", 0.7627, 0.6376, 0.589], ["O", 0.0359, 0.6373, 0.9511], ["O", 0.117, 0.7401, 0.7785], ["Zr", 0.1621, 0.9437, 0.5567], ["O", 0.6569, 0.5467, 0.4821], ["Zr", 0.1305, 0.5622, 0.8915], ["O", 0.6397, 0.1675, 0.9469], ["O", 0.7487, 0.9367, 0.9442], ["Zr", 0.0826, 0.2929, 0.5622], ["O", 0.8349, 0.9546, 0.4849], ["O", 0.3271, 0.0307, 0.5224], ["O", 0.7622, 0.7179, 0.974], ["O", 0.2596, 0.2239, 0.9723], ["Zr", 0.3267, 0.7377, 0.7611], ["Zr", 0.7038, 0.8841, 0.7375], ["O", 0.3812, 0.4593, 0.4832], ["Zr", 0.3236, 0.1256, 0.7799], ["N", 0.0333, 0.8752, 0.9701], ["Zr", 0.7988, 0.118, 0.9059], ["Zr", 0.8084, 0.0463, 0.5554], ["Zr", 0.0448, 0.8944, 0.8219], ["Zr", 0.7257, 0.6309, 0.8278], ["O", 0.7011, 0.2155, 0.5737], ["O", 0.9059, 0.8466, 0.7053], ["O", 0.8573, 0.8072, 0.7915], ["Zr", 0.4115, 0.4348, 0.822], ["O", 0.5512, 0.8462, 0.4806], ["O", 0.1177, 0.0379, 0.4868], ["O", 0.572, 0.7693, 0.7833], ["O", 0.3542, 0.9459, 0.9733], ["O", 0.5341, 0.4487, 0.5671], ["Zr", 0.9664, 0.9883, 0.656], ["Zr", 0.6502, 0.8038, 0.6187], ["O", 0.9351, 0.6311, 0.4837], ["O", 0.4255, 0.4558, 0.6689], ["Zr", 0.5232, 0.9032, 0.837], ["O", 0.21, 0.6347, 0.7052], ["N", 0.6173, 0.9588, 0.5676], ["Zr", 0.2864, 0.1509, 0.6514], ["O", 0.3184, 0.9077, 0.8124], ["O", 0.4694, 0.1688, 0.4846], ["Zr", 0.9846, 0.6592, 0.5944], ["O", 0.1987, 0.5965, 0.6041], ["Zr", 0.2877, 0.7696, 0.6485], ["O", 0.1417, 0.0352, 0.6842], ["O", 0.352, 0.2089, 0.7165], ["N", 0.2928, 0.267, 0.5869], ["Zr", 0.9053, 0.7923, 0.9169]]}, "definitions": "The barrier for holes is the channel's valence edge less the insulator's, and that for electrons is the insulator's conduction edge less the channel's. By our own rule, the glass's valence edge passes over one filled level for every 20 anions, which in oxides usually puts it 0.2 to 0.7 eV under the highest, and with nitrogen can put it further. Its conduction edge passes over up to as many empty levels that are spread over fewer than ten atoms.", "run_times": ["r²SCAN and HSE06 on the channel's crystal in our DFT code (8 atoms): 9 s on 16 vCPUs (AMD EPYC).", "melt, quench and vibrations of the glass with PET-MAD, 6 runs (99 atoms): 1,173 to 2,043 s each on 4 vCPUs (AMD EPYC, Intel Xeon).", "r²SCAN relaxation of the glass in our DFT code, 6 runs (99 atoms): 108 to 392 s each on 16 vCPUs (AMD EPYC).", "levels of the glass in our DFT code, once with HSE06 and twice with dielectric-dependent PBE0, 6 runs (99 atoms): 217 to 528 s each on 16 vCPUs (AMD EPYC, Intel Xeon).", "melt and quench of the insulator on the channel with PET-MAD, 10 runs (230 atoms): 842 to 1,362 s each on 16 vCPUs (AMD EPYC).", "r²SCAN relaxation of the stack in our DFT code, 10 runs (230 atoms): 89 to 198 s each on 16 vCPUs (AMD EPYC, Intel Xeon)."]}